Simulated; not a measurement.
{"formula": "Ta5Ru6Ga", "space_group": "Immm", "property": "relaxed structure and formation energy", "method": {"name": "r²SCAN", "program": "dft", "known_error": "On alloys and other crystals with few anions or none in our tests, it missed measured formation enthalpies by 0.05 eV per atom and volumes by 1.5% on average. Its competing phases and elements may have used any of our builds. Put on one zero, their energies agreed within 0.13 meV per atom in nine of ten, but about one magnetic run in fifty ended in another state."}, "notes": ["A learned potential took the relaxation's first steps, and DFT finished it. No distortion of lower symmetry was looked for, except any that an order of spins or orbitals brings, so the crystal may be unstable against one.", "The values with spin–orbit coupling rest on a further run, with no atom moved. All the others leave it out.", "The hull is built from a list of measured and predicted phases of these elements, in the same method. Most of those were relaxed by a learned potential and then loosely by DFT, which in a few left the potential's cell as it was.", "In our tests the cohesive energies of 22 transition metals missed by 0.4 eV per atom on average, and a compound carries its elements' errors in proportion.", "The states at the Fermi level are averaged over about 0.1 eV.", "A label such as Ta1 counts that element's sites, in the structure's order.", "The formation energy is relative to bcc Ta, hcp Ru and α-Ga.", "Our list of phases has no other structure of this formula, so none was compared."], "structure": {"cell": {"a": 4.426, "b": 6.111, "c": 13.594}, "sites": [["Ta", "2a", 0, 0, 0], ["Ta", "4i", 0, 0, 0.3334], ["Ta", "4j", 0.5, 0, 0.1709], ["Ru", "4h", 0, 0.2502, 0.5], ["Ru", "8l", 0, 0.2509, 0.1581], ["Ga", "2d", 0.5, 0, 0.5]], "relaxed_in": "r²SCAN", "before_relaxation": {"source": "a calculated one from the Alexandria database", "space_group": "Immm", "cell": {"a": 4.465, "b": 6.141, "c": 13.714}, "sites": [["Ta", "2a", 0, 0, 0], ["Ta", "4i", 0, 0, 0.3327], ["Ta", "4j", 0.5, 0, 0.1707], ["Ru", "4h", 0, 0.2502, 0.5], ["Ru", "8l", 0, 0.2513, 0.1585], ["Ga", "2d", 0.5, 0, 0.5]]}}, "values": {"formation_energy_eV_per_atom": -0.43, "energy_above_hull_meV_per_atom": 74, "cohesive_energy_eV_per_atom": 7.13, "band_gap_eV": 0.0, "states_at_fermi_level_per_eV_per_atom": 0.76, "unenhanced_sommerfeld_coefficient_mJ_per_K2_per_mol_of_atoms": 1.79, "density_g_per_cm3": 14.28, "volume_Å3_per_atom": 15.32, "magnetic_order": "none", "formation_energy_with_spin_orbit_eV_per_atom": -0.438, "band_gap_with_spin_orbit_eV": 0.0, "states_at_fermi_level_with_spin_orbit_per_eV_per_atom": 0.76, "dimensions_of_bonding": 3, "is_polar": false, "nearest_neighbours_Å": {"Ru–Ga": 2.63, "Ta–Ru": 2.64}, "neighbours": {"Ta1": "8 Ru (4 at 2.64 and 4 at 2.69 Å), 2 Ga at 3.06 Å and 4 Ta at 3.21 Å", "Ta2": "8 Ru (4 at 2.69, 2 at 2.73 and 2 at 2.83 Å), 4 Ta (2 at 3.06 and 2 at 3.13 Å) and 2 Ga at 3.17 Å", "Ta3": "8 Ru (4 at 2.70 and 4 at 2.78 Å) and 6 Ta (2 at 3.06, 2 at 3.13 and 2 at 3.21 Å)", "Ru1": "6 Ta (2 at 2.69, 2 at 2.73 and 2 at 2.78 Å), 2 Ga at 2.69 Å and 6 Ru (1 at 3.05, 1 at 3.06 and 4 at 3.08 Å)", "Ru2": "1 Ga at 2.63 Å, 7 Ta at 2.64 to 2.83 Å and 4 Ru (1 at 3.04, 1 at 3.07 and 2 at 3.08 Å)", "Ga": "8 Ru (4 at 2.63 and 4 at 2.69 Å) and 6 Ta (2 at 3.06 and 4 at 3.17 Å)"}, "lowest_mixture_of_other_formulas": [{"formula": "TaRu", "space_group": "P2/m", "share_of_atoms": 0.667, "formation_energy_eV_per_atom": -0.429, "structure_is_from": "our own calculations"}, {"formula": "Ru2TaGa", "space_group": "Fm-3m", "share_of_atoms": 0.333, "formation_energy_eV_per_atom": -0.656, "structure_is_from": "the Materials Project"}], "energy_above_that_mixture_meV_per_atom": 74}, "notes_on_the_results": {"notes": ["No lower state came from starting with parallel or opposed spins. The first, coarse run had moments, which died in the relaxation."]}, "run_times": {"relaxation_and_ground_state": ["The learned potential PET-MAD, first guess at the structure, which DFT may not use (12 atoms): 17 s on 4 vCPUs (AMD EPYC).", "r²SCAN single point, 18 runs (12 atoms): from 16 s (200 k-points, light settings) to 67 s (200 k-points, spin-polarised, light settings) on 4 vCPUs, summing to 10 min.", "r²SCAN single point, 3 runs (spin-polarised, light settings): from 11 s (12 atoms, 200 k-points) to 53 s (24 atoms, 120 k-points) on 16 vCPUs, summing to 93 s.", "r²SCAN relaxation, 3 runs (12 atoms): from 13 s (480 k-points, 5 steps) to 44 s (192 k-points, spin-polarised, 10 steps) on 16 vCPUs, summing to 85 s.", "r²SCAN single point with band energies (12 atoms, 240 k-points, bands at 220 k-points): 17 s on 16 vCPUs (Intel Xeon).", "r²SCAN single point with density of states (12 atoms, 135 k-points, 1,080-point k-mesh for the density of states): 22 s on 16 vCPUs (Intel Xeon).", "r²SCAN+SOC single point with density of states (12 atoms, 135 k-points, 1,080-point k-mesh for the density of states): 90 s on 16 vCPUs (Intel Xeon).", "Together these used 2.1 vCPU-hours."]}}